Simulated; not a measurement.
{"formula": "BiTaO4", "space_group": "I4_1/a", "property": "band gap", "method": {"name": "HSE06, without phonons or spin–orbit coupling, but for the values that name the coupling", "program": "dft"}, "notes": ["HSE06's band edges were sought on its k-mesh, at points where the ground state's bands lie at or near their edges, and where its own levels pointed to a narrower gap. So a place that symmetry doesn't fix is usually taken from those bands, and is only rough.", "The change that spin–orbit coupling makes to the gap is from HSE06 made self-consistent with it.", "Coordinates of k are in the reciprocal axes of the conventional cell."], "caution": "The crystal's structure or ground state is in some doubt; see the notes after the results.", "structure": {"origin_choice": 2, "cell": {"a": 5.324, "c": 11.322}, "sites": [["Bi", "4a", 0, 0.25, 0.125], ["Ta", "4b", 0, 0.25, 0.625], ["O", "16f", 0.1718, 0.0073, 0.7137]], "relaxed_in": "r²SCAN", "starting_structure": "a calculated one from the Alexandria database"}, "values": {"band_gap_eV": 4.6, "gap_type": "indirect", "valence_top_at": "near k = (0.43, 0.39, 0.03)", "conduction_bottom_at": "near k = (0.52, 0.11, 0.32)", "least_direct_gap_eV": 4.8, "least_direct_gap_at": "near k = (0.23, 0.46, 0.14)", "band_gap_with_spin_orbit_eV": 3.93, "least_direct_gap_with_spin_orbit_eV": 4.15}, "measured": ["Measured on BiTaO4 (phase not stated): band gap 2.7 eV.", "Measured on BiTaO4 (P-1): band gap 2.77 eV (powder, UV-visible diffuse reflectance).", "Measured on BiTaO4 (phase not stated): band gap 2.6 eV.", "Measured on TaBiO4 (P-1): band gap 3.06 eV (powder, UV-vis diffuse reflectance)."], "ground_state": {"method": "r²SCAN", "program": "dft", "energy_above_hull_meV_per_atom": 66, "band_gap_eV": 3.81, "band_gap_with_spin_orbit_eV": 3.23, "magnetic_order": "none"}, "notes_on_the_results": {"notes": ["The remaining notes are on the crystal's structure and ground state.", "The crystal lies 66 meV per atom above another structure of this formula, a measured one (COD 1532721) in space group Pnna."], "on_the_method": {"known_error": "In our tests on 35 oxides of early transition metals to which it gave over 4 eV, HSE06's gap was always wider than the measured one, mostly an edge of absorption, by 1.0 eV on average."}}, "run_times": {"this_property": ["HSE06 single point with band energies, 2 runs (12 atoms, 32 k-points): 16 s (bands at 7 k-points) and 19 s (bands at 5 k-points) on 16 vCPUs (AMD EPYC).", "HSE06+SOC single point with band energies (12 atoms, 32 k-points, bands at 5 k-points): 97 s on 16 vCPUs (AMD EPYC).", "Together these used 35 vCPU-minutes."]}}